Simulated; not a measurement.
{"material": "amorphous SiO₂/largely crystalline HfO₂ with an oxide layer of 75% C and 25% Al", "family": "dipole layers between amorphous silica and largely crystalline hafnia", "design": {"dopant": "C", "codopant": "Al", "share": 25}, "added_cations_1e14_per_cm2": {"Al": 1.81, "C": 5.44}, "method": "Learned potentials made this structure. NEP89 quenched the two films, and PET-MAD relaxed them, and then, with every mass set to 25 u, melted the middle of the stack at 5000 K, held it at 3200 K for 4.5 ps, cooled it to 1400 K in 9 ps and then to 100 K, and relaxed it. r²SCAN at 500 eV (PAW, Γ point, dipole correction) then relaxed it for up to 12 steps, towards 0.12 eV/Å. Atoms tagged 0 stayed where the potentials put them, and those tagged 2 moved as one body. The undoped stacks' and crystalline oxides' values were calculated beforehand in the DFT code, with the same PAW files. A threshold shift is the vacuum step of a blank, which is the same stack with a layer of HfO₂, less this stack's. In trials with C alone, no chain of bonds joined the silica to the hafnia in 12 of 16 cells. The shift of such a cell is that of two separate faces with the oxide between them, and not of a bonded gate stack. About half of the carbon was free CO₂.", "check_against_measurements": "This method missed its check: for six elements, differences between mean shifts were 0.32 V off, where 0.25 was allowed and predicting no change gives 0.44. That supports a large change's direction, and not its size. The other quantities are unchecked. Measured with Al alone, in other stacks: +40 mV for each 10¹⁴/cm² (Suarez-Segovia et al., IEEE Electron Device Letters), and +0.12 V for 0.56 nm of its oxide (Zheng et al., IEEE Transactions on Electron Devices, 2022). No measured shift was compared for C.", "limits": "There is no silicon channel, gate metal or fixed charge, and the layer was put at the interface by hand. The potentials have no explicit long-range electrostatics. PET-MAD's energies favour large dipoles more than r²SCAN's do, so it probably exaggerates differences between layers. The slab's free faces can set its gap. The melt's height is fixed by an assumed volume for each oxide, which the added thickness mostly repeats.", "note": "This is one small glass. Its step scatters from glass to glass by 0.6 to 1.2 V, depending on the layer, so only the mean of many is a prediction. A state's shares are as the DFT code divides it among the atoms, and another division would give other shares.", "zero_of_the_shifts": "The blank only adds HfO₂ to HfO₂, which should shift nothing, yet its vacuum step lies 0.26 ± 0.05 V from that of the stack with no layer, for an unknown cause. So the zero of these shifts is unsure by about that much, and those from the blank were mostly more negative than the measured ones.", "threshold_shift_of_all_cells_V": {"mean": -0.354, "standard_error": 0.119, "cells": 121, "mean_from_the_stack_with_no_layer": -0.088}, "r2SCAN": {"vacuum_step_hafnia_less_silica_eV": 1.579, "slab_gap_eV": 2.238, "highest_filled_state_shares": {"O": 0.95, "Si": 0.0, "Hf": 0.05, "C": 0.0, "Al": 0.0}, "lowest_empty_state_shares": {"O": 0.66, "Si": 0.34, "Hf": 0.0, "C": 0.0, "Al": 0.0}, "threshold_shift_V": -3.401, "largest_force_left_eV_per_angstrom": 0.309, "dopants": {"Al": {"effective_coordination_number": 3.82, "oxygen_bond_angstrom": 1.753, "share_of_its_oxygens_on_Si": 0.14, "share_of_its_oxygens_on_Hf": 0.57}, "C": {"effective_coordination_number": 2.28, "oxygen_bond_angstrom": 1.199, "share_of_its_oxygens_on_Si": 0.21, "share_of_its_oxygens_on_Hf": 0.07}}, "Si_O_Si_bridges": 46, "oxygens_on_one_Si": 4, "O_O_bonds": 0}, "structure_from_the_learned_potentials": {"cell_angstrom": [10.5, 10.5, 30.0], "elements": "O O Si O O O O O O Si Si Si Si O O Si O Si O O O Si Si O O Si O O Si O O O O Si O Si Si O O Si O O O O O O O O Si O O O Si O O O O Si Si Si Si O Si Si O O O O O Si O O Hf O O Hf O Hf Hf O O O Hf Hf O O Hf O Hf O Hf O O O Hf O Hf O O O O O Hf O O O O O O O O O O O O O O O O Hf O O Hf Hf O O O Hf O O Hf Hf O O O Hf O O Hf Hf O Hf Hf Hf C O O Al O Al C O O O O O C O O C O O C C O O O", "tags": "11001001010010001110111011101010100111100110100101100101011000010011101021212121212121112222221211111221222211121111211111121122221122221221212211111111111111111111111", "positions_angstrom": [[0.187, 2.654, 12.911], [4.318, 8.66, 9.969], [0.344, 5.976, 6.297], [9.718, 9.804, 5.486], [3.946, 3.33, 10.551], [4.152, 6.838, 7.984], [7.251, 0.693, 5.37], [9.816, 4.423, 11.192], [0.529, 8.757, 7.604], [6.847, 9.168, 11.154], [0.458, 9.596, 8.976], [3.5, 6.407, 6.557], [6.17, 6.185, 11.335], [6.832, 5.11, 6.847], [0.654, 3.058, 8.029], [5.507, 4.121, 6.715], [6.936, 10.176, 9.885], [9.531, 8.456, 11.258], [8.013, 5.431, 9.286], [6.113, 8.684, 7.99], [3.829, 0.658, 10.791], [5.253, 3.839, 9.813], [8.761, 5.522, 10.719], [4.323, 5.068, 6.1], [0.318, 8.492, 12.234], [1.527, 9.423, 11.727], [1.77, 2.274, 10.249], [5.189, 3.599, 8.223], [0.519, 2.066, 9.306], [5.562, 2.706, 5.843], [6.569, 7.609, 10.753], [8.28, 10.356, 7.573], [5.802, 1.572, 12.837], [6.818, 10.139, 8.256], [4.544, 0.043, 5.453], [1.416, 1.65, 13.22], [3.116, 2.081, 11.072], [5.577, 9.579, 12.05], [9.636, 9.272, 9.861], [5.759, 1.071, 6.007], [3.595, 9.379, 7.604], [5.878, 4.008, 13.219], [6.422, 3.045, 10.655], [9.48, 6.137, 7.227], [2.795, 2.306, 12.64], [8.721, 3.647, 7.577], [3.735, 7.748, 5.595], [1.62, 9.31, 10.096], [0.486, 8.895, 5.97], [9.745, 2.07, 10.339], [9.463, 6.926, 10.834], [1.92, 6.02, 6.775], [4.563, 8.34, 8.408], [8.195, 2.675, 12.468], [1.916, 9.595, 5.525], [5.326, 5.409, 10.225], [0.292, 7.362, 5.401], [4.168, 9.64, 11.249], [6.635, 2.862, 12.248], [8.717, 0.44, 6.102], [3.476, 9.358, 5.976], [0.119, 4.393, 5.818], [10.071, 3.192, 6.812], [9.623, 2.903, 11.731], [9.642, 1.796, 6.1], [0.574, 0.648, 8.6], [3.014, 9.05, 12.227], [1.119, 0.379, 12.26], [7.525, 5.42, 11.766], [8.234, 5.179, 7.714], [8.228, 9.088, 11.994], [5.866, 0.78, 7.603], [6.652, 5.947, 23.104], [6.714, 6.384, 20.974], [4.903, 7.061, 22.813], [6.733, 5.214, 18.967], [6.651, 4.574, 24.576], [4.863, 2.572, 20.819], [1.404, 3.284, 24.204], [3.083, 6.598, 21.027], [3.154, 4.575, 24.574], [10.224, 0.578, 21.09], [8.403, 8.534, 24.2], [5.423, 1.789, 17.162], [1.406, 9.789, 22.617], [10.087, 0.248, 16.83], [8.324, 3.014, 20.639], [5.829, 3.876, 17.4], [3.152, 5.947, 23.101], [3.152, 9.824, 24.576], [10.153, 0.701, 23.1], [10.153, 4.577, 24.576], [3.153, 2.134, 24.63], [6.653, 7.384, 24.628], [10.226, 0.441, 19.245], [1.404, 4.538, 22.62], [8.271, 7.709, 20.278], [6.673, 0.338, 17.459], [3.634, 9.048, 20.002], [4.945, 1.431, 19.109], [1.713, 7.08, 18.829], [8.401, 4.539, 22.621], [8.403, 3.283, 24.203], [7.795, 6.859, 18.622], [10.153, 2.136, 24.628], [3.152, 7.383, 24.626], [4.903, 1.812, 22.813], [10.153, 7.387, 24.627], [6.335, 3.792, 20.398], [8.478, 4.369, 19.274], [6.458, 8.898, 20.27], [8.401, 9.788, 22.616], [8.502, 1.604, 19.169], [10.158, 3.186, 21.202], [3.592, 0.588, 17.096], [1.194, 4.432, 19.321], [8.402, 7.063, 22.812], [1.419, 1.659, 19.01], [3.225, 5.181, 17.079], [7.059, 0.116, 19.38], [3.144, 1.239, 20.979], [4.879, 6.301, 19.081], [2.988, 0.269, 19.149], [6.652, 0.698, 23.103], [10.161, 7.268, 20.88], [3.463, 3.836, 20.259], [10.152, 9.827, 24.569], [1.404, 8.534, 24.2], [4.902, 9.785, 22.619], [1.404, 1.815, 22.813], [1.515, 7.967, 20.481], [1.484, 3.031, 20.562], [4.904, 4.536, 22.618], [6.654, 2.134, 24.629], [6.654, 9.825, 24.575], [4.903, 8.531, 24.202], [1.277, 9.618, 19.268], [8.403, 1.815, 22.812], [3.152, 0.698, 23.104], [2.823, 5.48, 18.946], [1.402, 7.064, 22.811], [4.914, 7.576, 20.587], [10.152, 5.949, 23.104], [4.904, 3.283, 24.202], [5.439, 5.16, 13.639], [9.176, 0.343, 14.703], [1.622, 1.278, 14.76], [3.168, 1.276, 15.522], [6.662, 1.268, 21.044], [4.473, 4.393, 16.295], [5.474, 1.28, 14.111], [1.831, 5.712, 9.933], [8.762, 9.467, 19.296], [8.219, 8.023, 15.452], [8.94, 4.923, 14.619], [0.629, 5.684, 14.497], [9.624, 0.296, 15.76], [5.049, 5.3, 14.808], [5.912, 8.242, 15.35], [7.065, 8.141, 15.415], [4.37, 0.663, 14.261], [6.239, 1.614, 15.037], [2.214, 5.641, 11.025], [10.037, 5.308, 14.57], [5.38, 6.18, 12.825], [2.598, 5.577, 12.116], [4.011, 2.769, 15.851]]}, "structure_after_r2SCAN": {"cell_angstrom": [10.5, 10.5, 30.0], "elements": "O O Si O O O O O O Si Si Si Si O O Si O Si O O O Si Si O O Si O O Si O O O O Si O Si Si O O Si O O O O O O O O Si O O O Si O O O O Si Si Si Si O Si Si O O O O O Si O O Hf O O Hf O Hf Hf O O O Hf Hf O O Hf O Hf O Hf O O O Hf O Hf O O O O O Hf O O O O O O O O O O O O O O O O Hf O O Hf Hf O O O Hf O O Hf Hf O O O Hf O O Hf Hf O Hf Hf Hf C O O Al O Al C O O O O O C O O C O O C C O O O", "tags": "11001001010010001110111011101010100111100110100101100101011000010011101021212121212121112222221211111221222211121111211111121122221122221221212211111111111111111111111", "positions_angstrom": [[0.247, 2.738, 12.902], [4.315, 8.676, 9.962], [0.344, 5.976, 6.297], [9.718, 9.804, 5.486], [4.024, 3.393, 10.574], [4.152, 6.838, 7.984], [7.251, 0.693, 5.37], [9.865, 4.47, 11.133], [0.529, 8.757, 7.604], [6.868, 9.219, 11.143], [0.458, 9.596, 8.976], [3.5, 6.407, 6.557], [6.214, 6.258, 11.254], [6.832, 5.11, 6.847], [0.654, 3.058, 8.029], [5.507, 4.121, 6.715], [6.94, 10.231, 9.872], [9.546, 8.506, 11.27], [8.062, 5.474, 9.275], [6.113, 8.684, 7.99], [3.865, 0.69, 10.765], [5.308, 3.89, 9.798], [8.81, 5.582, 10.71], [4.323, 5.068, 6.1], [0.322, 8.591, 12.247], [1.544, 9.496, 11.737], [1.874, 2.306, 10.152], [5.189, 3.599, 8.223], [0.564, 2.067, 9.311], [5.562, 2.706, 5.843], [6.619, 7.679, 10.67], [8.28, 10.356, 7.573], [5.848, 1.64, 12.672], [6.818, 10.139, 8.256], [4.544, 0.043, 5.453], [1.482, 1.743, 13.219], [3.179, 2.13, 11.047], [5.593, 9.595, 12.035], [9.629, 9.285, 9.844], [5.759, 1.071, 6.007], [3.595, 9.379, 7.604], [5.889, 4.098, 13.109], [6.523, 3.137, 10.586], [9.48, 6.137, 7.227], [2.827, 2.411, 12.586], [8.721, 3.647, 7.577], [3.735, 7.748, 5.595], [1.616, 9.334, 10.098], [0.486, 8.895, 5.97], [9.822, 2.087, 10.371], [9.531, 6.973, 10.842], [1.92, 6.02, 6.775], [4.563, 8.34, 8.408], [8.245, 2.804, 12.457], [1.916, 9.595, 5.525], [5.397, 5.475, 10.125], [0.292, 7.362, 5.401], [4.185, 9.673, 11.243], [6.686, 2.952, 12.193], [8.717, 0.44, 6.102], [3.476, 9.358, 5.976], [0.119, 4.393, 5.818], [10.071, 3.192, 6.812], [9.681, 2.971, 11.735], [9.642, 1.796, 6.1], [0.574, 0.648, 8.6], [3.027, 9.092, 12.212], [1.184, 0.47, 12.241], [7.566, 5.516, 11.74], [8.234, 5.179, 7.714], [8.24, 9.14, 11.985], [5.866, 0.78, 7.603], [6.942, 6.309, 22.931], [7.002, 6.656, 20.783], [5.193, 7.422, 22.64], [7.01, 5.485, 18.792], [6.94, 4.936, 24.403], [5.146, 2.893, 20.659], [1.694, 3.645, 24.031], [3.372, 6.846, 20.845], [3.443, 4.936, 24.402], [10.575, 1.183, 20.882], [8.693, 8.895, 24.027], [5.65, 1.964, 17.032], [1.695, 10.15, 22.444], [10.217, 0.486, 16.689], [8.641, 3.296, 20.421], [6.027, 4.044, 17.249], [3.441, 6.309, 22.928], [3.442, 10.186, 24.403], [10.443, 1.062, 22.927], [10.442, 4.938, 24.404], [3.443, 2.495, 24.458], [6.943, 7.745, 24.456], [10.518, 0.727, 19.077], [1.694, 4.9, 22.447], [8.561, 7.972, 20.149], [6.973, 0.582, 17.296], [3.904, 9.288, 19.86], [5.219, 1.677, 18.964], [1.952, 7.34, 18.692], [8.691, 4.9, 22.448], [8.693, 3.645, 24.03], [8.126, 7.116, 18.478], [10.443, 2.497, 24.455], [3.442, 7.744, 24.453], [5.193, 2.174, 22.64], [10.443, 7.748, 24.455], [6.638, 4.092, 20.262], [8.699, 4.531, 18.922], [6.732, 9.157, 20.082], [8.691, 10.15, 22.443], [8.792, 1.852, 18.971], [10.426, 3.736, 20.963], [3.847, 0.746, 16.986], [1.494, 4.592, 19.0], [8.692, 7.424, 22.639], [1.713, 1.887, 18.763], [3.44, 5.456, 16.904], [7.35, 0.388, 19.247], [3.416, 1.534, 20.81], [5.154, 6.561, 18.886], [3.257, 0.504, 19.051], [6.942, 1.059, 22.93], [10.444, 7.488, 20.752], [3.704, 4.108, 20.128], [10.442, 10.188, 24.396], [1.694, 8.895, 24.027], [5.192, 10.147, 22.446], [1.694, 2.176, 22.64], [1.798, 8.204, 20.364], [1.709, 3.269, 20.363], [5.194, 4.898, 22.445], [6.943, 2.495, 24.456], [6.943, 10.186, 24.402], [5.193, 8.893, 24.029], [1.527, 9.883, 19.229], [8.692, 2.176, 22.639], [3.442, 1.059, 22.931], [3.059, 5.737, 18.79], [1.692, 7.425, 22.638], [5.199, 7.825, 20.404], [10.442, 6.31, 22.931], [5.194, 3.644, 24.029], [5.493, 5.266, 13.542], [9.227, 0.587, 14.599], [1.735, 1.401, 14.745], [3.302, 1.461, 15.49], [6.955, 1.567, 20.864], [4.65, 4.552, 16.225], [5.538, 1.359, 13.971], [1.78, 5.883, 9.852], [9.075, 9.749, 19.236], [8.726, 8.475, 15.897], [8.454, 5.356, 15.521], [0.261, 5.648, 15.554], [9.699, 0.531, 15.65], [5.191, 5.46, 14.706], [6.471, 7.953, 16.131], [7.602, 8.215, 16.054], [4.414, 0.795, 14.137], [6.339, 1.687, 14.852], [2.013, 5.755, 10.986], [9.614, 5.503, 15.561], [5.368, 6.255, 12.681], [2.25, 5.637, 12.116], [4.169, 2.953, 15.708]]}, "run_times": ["melt and quench of 2 cells with the learned potential PET-MAD, 64 runs (167 atoms): 2,160 to 5,905 s each on 4 vCPUs (AMD EPYC, Intel Xeon).", "r²SCAN relaxation, 125 runs (167 atoms): 148 to 845 s each on 16 vCPUs (AMD EPYC, Intel Xeon).", "HSE06 single point, 4 runs (167 atoms): 375 to 515 s each on 16 vCPUs (AMD EPYC)."]}